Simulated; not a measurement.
{"formula": "BaCaSn6", "space_group": "P-6m2", "property": "optical response and colour of a metal", "method": {"name": "r²SCAN", "program": "dft", "known_error": "In our tests on 21 metals, its reflectance near 633 nm missed the measured one by 4 percentage points in the median, but by 19 to 28 in copper, TiN and AuAl₂, and in an earlier test by 38 in VN."}, "notes": ["The spectrum is that of independent particles, without local fields or spin–orbit coupling. The free electrons' damping isn't calculated, but taken as 0.1 eV. The transitions between bands are smeared by 0.1 eV, and their lifetimes, which would smooth peaks and dips, are left out.", "A reflectance is a flat surface's at normal incidence, and the colour is that of its mirror reflection in daylight. They and ε are means over polarisations. The film is free-standing and has that mean ε, and the sunlight is AM1.5G. The sphere is far smaller than the wavelength, and a value for a range is a mean over photon energy.", "The lowest plasmon is taken as the first energy at which ε₁ rises through zero with an ε₂ under 2, or under 5 if that zero is sharp. The strongest peak of energy loss can lie far higher. Over 8 eV ε₁ often grazes zero, so the plasmon can be many eV wide, and another zero could have counted. Its energy hasn't been tested against measurement.", "The remaining notes are on the crystal's structure and ground state.", "r²SCAN puts grey tin, the reference for Sn, about 0.1 eV per atom too far below white tin, the metal (against the real difference in Mehl et al., arXiv:2010.07168). So a metal's formation energy can be about 0.1 eV too high for each Sn atom, as our fit to measured intermetallics also finds, with a wide scatter. That changes its energy above the hull only where elemental Sn is a competing phase."], "values": {"unscreened_plasma_energy_of_free_electrons_eV": 5.18, "least_unscreened_plasma_energy_over_polarisations_eV": 3.05, "polarisation_of_plasmon_and_onset": "along c", "lowest_plasmon_eV": 11.96, "interband_onset_eV": null, "reflectance_percent": {"450 nm": 65, "550 nm": 65, "633 nm": 67, "650 nm": 67}, "permittivity_at_633_nm": {"ε1": -5.0, "ε2": 26}, "interband_ε2": {"0.5 eV": 70, "0.75 eV": 46, "1 eV": 29, "1.25 eV": 19, "1.5 eV": 23, "2 eV": 25, "3 eV": 16, "5 eV": 5.6}, "plasmonic_quality_−ε1/ε2_at_633_nm": 0.19, "colour_CIELAB": {"L*": 85, "a*": 1, "b*": 1, "C*": 1}, "sunlight_absorbed_by_an_opaque_piece_percent": 34, "daylight_through_a_10_nm_film_percent": 18, "width_of_hyperbolic_range_eV": 0.0, "absorption_of_a_small_sphere_in_water_um2_per_um3": {"400 to 700 nm": 11, "700 to 1350 nm": 3.4}, "mean_interband_ε2_from_800_to_2500_nm": 34}, "structure": {"cell": {"a": 7.13, "c": 5.446}, "sites": [["Ba", "1a", 0, 0, 0], ["Ca", "1d", "1/3", "2/3", 0.5], ["Sn", "3j", 0.5197, 0.4803, 0], ["Sn", "3k", 0.8102, 0.1898, 0.5]], "relaxed_in": "r²SCAN", "starting_structure": "a calculated one from the Alexandria database"}, "ground_state": {"method": "r²SCAN", "program": "dft", "energy_above_hull_meV_per_atom": 97, "magnetic_order": "none"}, "notes_on_the_results": {"notes": ["The free electrons' plasma energy is 5.18 eV (3.0 across c and 7.9 along c). The plasmon is given for light polarised along c, where the crystal conducts best. With the transitions between bands, the lowest plasmon lies at 11.96 eV, where that polarisation's ε₁ rises through zero and ε₂, with the free electrons' part, is 0.22.", "Up to 8 eV, the mean ε₂ of the transitions between bands has a local peak of 30 at 1.8 eV. For light polarised along c, the ε₂ of the transitions between bands is already over 1 at 0.3 eV, the lowest energy that is looked at, so no onset is given. A clear window, in which it stays under 1 just above the plasmon, is looked for only where the plasmon lies under 5 eV.", "At 633 nm, by axis, ε is 3.9 + 32i across c and −23 + 14i along c. Depending on the polarisation, it reflects 59% across c and 82% along c, a contrast of 23 points.", "The absorption of a small sphere of it in water has no strong, clear peak between 0.5 and 5 eV, but rises to 89 μm² per μm³ by 5 eV. The sphere's plasmon needs ε₁ near −3.5 and a small ε₂.", "From 1.08 eV to 2.16 eV, ε₁ is negative for one polarisation and positive for another, and that is the widest of several such stretches. But to count as hyperbolic it has to be larger in size than ε₂ in both, and no such range is 0.05 eV wide. Within that stretch it comes nearest at 1.44 eV, where ε is 18 + 21i across c and −33 + 24i along c."]}, "run_times": {"this_property": ["r²SCAN single point with independent-particle optics (8 atoms, 288 k-points, 129 bands, k·p interpolation between the k-points): 2.7 min on 4 vCPUs (Intel Xeon)."]}}